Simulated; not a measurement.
{"formula": "Ti8FeSi2", "space_group": "Immm", "property": "magnetic ground state among collinear orders", "method": {"name": "r²SCAN", "program": "dft", "known_error": "On metals of V to Ni other than oxides and halides in our tests, it told rightly whether a magnet has a net moment or is an antiferromagnet in 82 of 96, made strong magnets' net moments 14% too large on average, and gave moments to 13 of 22 that have no magnetic order. Its competing phases and elements may have used any of our builds. Put on one zero, their energies agreed within 0.13 meV per atom in nine of ten, but about one magnetic run in fifty ended in another state."}, "notes": ["The moments are spins alone, and a site's is that within a sphere whose radius is about 0.4 of its atom's shortest bond.", "A label such as Ti1 counts that element's sites, in the structure's order.", "r²SCAN puts the magnetic metals Cr, Fe and Co too low in energy beside many of their compounds, so one that has been made can seem unstable, most of all where that element is among its competing phases.", "Plain r²SCAN's moments in the antiferromagnetic metals that we tested were about right where the measured ones are large, but 1 to 2 μB too high where those are about 2 μB or less. Plain r²SCAN also gives moments, small or large, to many metals that have no magnetic order."], "caution": "Some of these results are doubtful; see the notes after them.", "values": {"magnetic_order": "antiferromagnetic", "kind_of_order_is_decided_in_this_method": false, "net_moment_μB_per_formula_unit": 0.0, "site_moments_μB": {"Ti1": [0.45, -0.45], "Ti2": [0.6, -0.6], "Ti3": [0.12, -0.12], "Fe": [0.64, -0.64]}, "list_of_orders": [{"order": "the ground state's order (spins opposed in all of the Fe–Ti1 pairs at 2.70 Å, none of the Ti1–Ti1 pairs at 2.84 Å and all of the Fe–Ti2 pairs at 3.21 Å)", "energy_meV_per_magnetic_atom": -2.6}, {"order": "spins opposed in all of the Fe–Ti1 pairs at 2.70 Å, all of the Ti1–Ti1 pairs at 2.84 Å and all of the Fe–Ti2 pairs at 3.21 Å (0.4 μB on Ti and 0.8 μB on Fe)", "energy_meV_per_magnetic_atom": -1.3}, {"order": "spins opposed in all of the Fe–Ti1 pairs at 2.70 Å and none of the Ti1–Ti1 pairs at 2.84 Å (0.4 μB on only half of the Ti and 0.5 μB on Fe)", "energy_meV_per_magnetic_atom": 0}]}, "structure": {"cell": {"a": 4.441, "b": 5.923, "c": 12.925}, "sites": [["Ti", "4g", 0, 0.2599, 0], ["Ti", "4i", 0, 0, 0.1797], ["Ti", "8l", 0, 0.2363, 0.3628], ["Fe", "2b", 0, 0.5, 0.5], ["Si", "4j", 0.5, 0, 0.3144]], "relaxed_in": "r²SCAN", "starting_structure": "a calculated one from the Alexandria database"}, "ground_state": {"method": "r²SCAN", "program": "dft", "energy_above_hull_meV_per_atom": 99}, "notes_on_the_results": {"notes": ["By their coarse meshes of k-points, the list's energies can be several meV off.", "The magnetic order is undecided, since the lowest states are too close to rank with confidence. One of them has a net moment of 0.7 μB per formula unit, and the values are for another. Spins are opposed in all of the Fe–Ti1 pairs at 2.70 Å and in none of the Ti1–Ti2 pairs at 2.79 Å. The spins form alternating (100) layers, 2.2 Å apart. DFT often gives a metal weak moments that the real one lacks, so this one's may not be real.", "This is the lowest state found from 17 collinear starts. The list's distances and energies, per magnetic atom, are from rougher runs with fewer k-points, on the structure relaxed from parallel spins. With the two compared states relaxed and with the full k-points, this state lies 3.4 meV per magnetic atom below the state that parallel spins led to. Some spins of a parallel start turned over by themselves, so there is no relaxed parallel state to compare with. The list leaves out the state without moments, which lies at +1.2. The atoms that count as magnetic here are half of the Ti and all of the Fe."]}}